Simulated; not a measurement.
{"formula": "ZrRu3Al2", "space_group": "P4/mmm", "property": "electric field gradients and quadrupole couplings", "method": {"name": "r²SCAN", "program": "dft", "known_error": "In our tests on 74 crystals, 83 quadrupole couplings of various elements lay typically 10% from the measured ones, and within 25% four times in five, though small ones can be far off."}, "notes": ["The gradients are for atoms at rest. Vzz is the tensor's principal value of largest size. A coupling is the size of eQVzz/h, for the isotope's tabulated quadrupole moment Q (Stone, IAEA, INDC(NDS)-0833, 2021). A site's number counts its element's sites in the structure's order."], "caution": "Some of these results are doubtful; see the notes after them.", "values": {"sites": {"Zr": {"Vzz_1e21_V_per_m2": -2.13, "asymmetry": 0.0, "isotope": "91Zr", "quadrupole_coupling_size_MHz": 9.08, "highest_NQR_line_MHz": 2.72}, "Ru1": {"Vzz_1e21_V_per_m2": -2.68, "asymmetry": 0.0, "isotope": "101Ru", "quadrupole_coupling_size_MHz": 29.8, "highest_NQR_line_MHz": 8.93}, "Ru2": {"Vzz_1e21_V_per_m2": 0.58, "asymmetry": 0.0, "isotope": "101Ru", "quadrupole_coupling_size_MHz": 6.48, "highest_NQR_line_MHz": 1.94}, "Al": {"Vzz_1e21_V_per_m2": -0.56, "asymmetry": 0.0, "Vzz_axis": "along c (towards a neighbouring Al)", "isotope": "27Al", "quadrupole_coupling_size_MHz": 2.0, "highest_NQR_line_MHz": 0.6}}}, "structure": {"cell": {"a": 3.112, "c": 9.08}, "sites": [["Zr", "1a", 0, 0, 0], ["Ru", "1d", 0.5, 0.5, 0.5], ["Ru", "2h", 0.5, 0.5, 0.1806], ["Al", "2g", 0, 0, 0.343]], "relaxed_in": "r²SCAN", "starting_structure": "a calculated one from the Alexandria database"}, "ground_state": {"method": "r²SCAN", "program": "dft", "energy_above_hull_meV_per_atom": 45, "magnetic_order": "none"}, "notes_on_the_results": {"notes": ["By Löwdin's projections, Al's p orbital along the axis of Vzz holds 0.76 electrons, and the two across it 0.71 each on average. These counts move charge from anions to cations, so they compare only between sites with like neighbours, and to about 0.03 electron. In our tests an imbalance of under 0.2 electron followed the gradient poorly.", "At Zr, Ru1 and Ru2, a coarser mesh of k-points may change the gradient by up to a quarter, or by 0.04 × 10²¹ V/m² where it is small."]}, "run_times": {"this_property": ["r²SCAN single point with electric field gradients (6 atoms, 4,332 k-points): 6 s on 16 vCPUs (AMD EPYC).", "r²SCAN single point with electric field gradients (6 atoms, 2,000 k-points): 15 s on 4 vCPUs (AMD EPYC).", "r²SCAN single point (6 atoms, 968 k-points): 7 s on 4 vCPUs (AMD EPYC).", "Together these used 3.1 vCPU-minutes."]}}